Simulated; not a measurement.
{"formula": "VPt8", "space_group": "I4/mmm", "property": "orbital make-up of the electronic states", "method": {"name": "r²SCAN, with Löwdin's projections of the states", "program": "our DFT code", "known_error": "In our tests on 61 crystals, our DFT code and VASP agreed within 0.05 eV on a centre and 1 point on a share nine times in ten, but another choice of orbitals often changes a share by 10 to 60% of itself, and typically moves a centre by 0.1 eV, or by 0.3 for an early metal's d and 0.7 for a metal's p."}, "notes": ["Our DFT code projects the states on free atoms' orbitals, made orthogonal by Löwdin's method, and our own script averages over energy, so counts and shares are approximate.", "A shell's centre is the mean energy of the middle 80% of its filled states, over all its element's atoms, and its marks are the means around their 10% and 90% points. Its count includes its share of the bonds, so a formally empty shell has one too.", "Energies are from the Fermi level, and states are counted down to −12 eV, or −17 for V 3d. A shell may have gaps between its marks, so its centre is a mean and needn't be a level. Weight in a distant band can pull a mark far out, and the centre too.", "Densities of states are of both spins, and are converged to about 5%, except beside narrow peaks and in dips. Those at the Fermi level are averaged over about 0.1 eV, so beside a steep edge they take in its tail.", "The rest of the states lies in shells that aren't named, such as most elements' outer s, or in no orbital, as between the atoms. Most metals' empty p shells aren't projected on, so their neighbours' counts and shares take in part of that weight.", "These states are calculated without spin–orbit coupling, which would split Pt 5d."], "structure": {"cell": {"a": 8.335, "c": 3.878}, "sites": [["V", "2a", 0, 0, 0], ["Pt", "8h", 0.3395, 0.3395, 0], ["Pt", "8i", 0.3281, 0, 0]], "relaxed_in": "r²SCAN", "starting_structure": "a calculated one from the Materials Project"}, "values": {"filled_shells": {"V 3d": {"electrons_per_atom": 3.7, "centre_eV": -2.89, "lower_mark_eV": -6.0, "upper_mark_eV": -0.8}, "Pt 5d": {"electrons_per_atom": 8.9, "centre_eV": -3.72, "lower_mark_eV": -6.4, "upper_mark_eV": -1.0}}, "states_at_the_fermi_level_per_eV_per_atom": 1.0, "mean_states_per_eV_per_atom_in_ranges_from_the_fermi_level": {"−1.5 to 0 eV": 0.99, "−0.3 to 0 eV": 0.99, "0 to 0.3 eV": 0.97, "0 to 1.5 eV": 0.91}, "shares_at_the_fermi_level_percent": {"Pt 5d": 84, "V 3d": 10, "the rest": 6}, "states_at_the_fermi_level_per_eV_per_atom_of_its_element": {"V 3d": 0.92, "Pt 5d": 0.95}}, "ground_state": {"method": "r²SCAN", "program": "our DFT code", "energy_above_hull_meV_per_atom": 0, "magnetic_order": "none"}, "notes_on_the_results": {"notes": ["Within 1.5 eV of the Fermi level the density of states, per eV and atom and averaged over about 0.1 eV, is highest (1.86) at +0.50 eV. It stays above half of that from +0.33 to +0.83 eV. Within 1.5 eV of the Fermi level it is lowest (0.33) at the upper end of that range."]}, "run_times": {"this_property": ["Our DFT code, r²SCAN single point with density of states (9 atoms, 10×10×10 k-mesh, 19×19×19 k-mesh for the density of states): 22 s on 16 vCPUs (AMD EPYC)."]}}